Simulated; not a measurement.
{"formula": "Gd2RhAu", "space_group": "Amm2", "property": "orbital make-up of the electronic states", "method": {"name": "r²SCAN, with Löwdin's projections of the states", "program": "our DFT code", "known_error": "In our tests on 61 crystals, our DFT code and VASP agreed within 0.05 eV on a centre and 1 point on a share nine times in ten, but another choice of orbitals often changes a share by 10 to 60% of itself, and typically moves a centre by 0.1 eV, or by 0.3 for an early metal's d and 0.7 for a metal's p."}, "notes": ["Our DFT code projects the states on free atoms' orbitals, made orthogonal by Löwdin's method, and our own script averages over energy, so counts and shares are approximate.", "A shell's centre is the mean energy of the middle 80% of its filled states, over all its element's atoms, and its marks are the means around their 10% and 90% points. Its count includes its share of the bonds, so a formally empty shell has one too.", "r²SCAN puts Gd's filled 4f states about 3 eV too high, and its empty ones too low.", "Energies are from the Fermi level, and states are counted down to −12 eV, or −17 for Gd 5d. A shell may have gaps between its marks, so its centre is a mean and needn't be a level. Weight in a distant band can pull a mark far out, and the centre too.", "Densities of states are of both spins, and are converged to about 5%, except beside narrow peaks and in dips. Those at the Fermi level are averaged over about 0.1 eV, so beside a steep edge they take in its tail.", "The rest of the states lies in shells that aren't named, such as most elements' outer s, or in no orbital, as between the atoms. Most metals' empty p shells aren't projected on, so their neighbours' counts and shares take in part of that weight.", "The d shell of Gd is wide enough to take in part of the neighbours' states, so its weight in the filled states and at the Fermi level can be too high.", "These states are calculated without spin–orbit coupling, which would split Au 5d and Gd 4f.", "The remaining notes are on the crystal's structure and ground state.", "r²SCAN can choose the wrong magnetic order in a metal."], "structure": {"cell": {"a": 4.444, "b": 3.863, "c": 10.706}, "sites": [["Gd", "2a", 0, 0, 0], ["Gd", "2b", 0.5, 0, 0.282], ["Rh", "2a", 0, 0, 0.7378], ["Au", "2b", 0.5, 0, 0.5632]], "relaxed_in": "r²SCAN", "starting_structure": "a calculated one from the Open Quantum Materials Database"}, "values": {"filled_shells": {"Gd 5d": {"electrons_per_atom": 2.1, "centre_eV": -2.37, "lower_mark_eV": -5.5, "upper_mark_eV": -0.3}, "Gd 4f": {"electrons_per_atom": 7.0, "centre_eV": -5.37, "lower_mark_eV": -5.7, "upper_mark_eV": -5.1}, "Rh 4d": {"electrons_per_atom": 8.5, "centre_eV": -2.16, "lower_mark_eV": -3.3, "upper_mark_eV": -1.4}, "Au 5d": {"electrons_per_atom": 9.5, "centre_eV": -5.42, "lower_mark_eV": -5.8, "upper_mark_eV": -4.5}}, "states_at_the_fermi_level_per_eV_per_atom": 0.62, "mean_states_per_eV_per_atom_in_ranges_from_the_fermi_level": {"−1.5 to 0 eV": 0.53, "−0.3 to 0 eV": 0.53, "0 to 0.3 eV": 0.7, "0 to 1.5 eV": 0.92}, "shares_at_the_fermi_level_percent": {"Gd 5d": 58, "Rh 4d": 9, "Gd 4f": 3, "Au 5d": 2, "the rest": 28}, "states_at_the_fermi_level_per_eV_per_atom_of_its_element": {"Gd 5d": 0.72, "Gd 4f": 0.033, "Rh 4d": 0.22, "Au 5d": 0.055}}, "ground_state": {"method": "r²SCAN", "program": "our DFT code", "energy_above_hull_meV_per_atom": 8, "magnetic_order": "ferromagnetic"}, "notes_on_the_results": {"notes": ["Within 1.5 eV of the Fermi level the density of states, per eV and atom and averaged over about 0.1 eV, is highest (2.37) at the upper end of that range. Within 1.5 eV of the Fermi level it is lowest (0.37) at −0.75 eV.", "The remaining notes are on the crystal's structure and ground state.", "The crystal lies 8 meV per atom above another structure of this formula, one built by analogy with a form of La₂RhAu, in space group P2_1/m."]}, "run_times": {"this_property": ["Our DFT code, r²SCAN single point with density of states (4 atoms, 800 k-points, 4,860-point k-mesh for the density of states, spin-polarised): 51 s on 16 vCPUs (AMD EPYC)."]}}